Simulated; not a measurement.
{"material": "amorphous Zr₀.₈Mg₀.₂O₁.₅₄N₀.₁₇ on GaN", "family": "amorphous insulators on GaN and silicon carbide", "design": {"channel": "GaN", "host": "Zr", "guest": "Mg", "share": 0.2, "nitrogen": 0.1}, "what": "one periodic stack of amorphous Zr₀.₈Mg₀.₂O₁.₅₄N₀.₁₇ and GaN(0001), with two interfaces", "formula": "Ga120Mg8Zr32H18N128O69", "method": "Quenched from the melt with the learned potential PET-MAD, and partly relaxed in r²SCAN with the channel's inner planes held. The barriers use this stack's line-up, HSE06 edges for the channel, and dielectric-dependent PBE0 edges for the vibrating glass. The channel is two mirrored halves, whose backs are capped with hydrogen and face each other across a gap.", "check_against_measurements": {"summary": "Barriers for holes were compared with 18 photoemission values from three groups, mostly of simple oxides on GaN. A change of insulator within one group's values was 0.63 eV off, against 1.03 eV for predicting no change, but among the metal oxides alone it was hardly better than predicting no change. Barriers for electrons failed the same check (1.6 eV off, no better than no change), and oxynitrides, the interface's own dipole and the other properties are unchecked.", "properties": {"barrier for holes": {"bar": "missed, with an error in a change of 0.63 eV, where 0.5 was allowed and predicting no change gives 1.03", "least_change_taken_as_resolved": "0.65 eV"}}, "failed": {"barrier for electrons": "an error in a change of 1.63 eV, against a bar of 0.50 and 1.60 for predicting no change"}}, "known_limit": "Against 12 measured cases on GaN and SiC, ten of this method's conduction edges were within about 0.8 eV, as often high as low. MgO's was about 3 eV too low, and that of an oxide of Al and Ti 1.5 eV too high. So a change in the barrier for electrons between insulators was no better than predicting none.", "caveats": ["By our own rule, a cell is partly crystallised if its cations' strongest Bragg peak is over half a perfect crystal's. Glassy ones have 0.15 to 0.4 of it, and some lie between.", "The hybrid's gaps of these glasses can miss those of real films by about 2 eV either way. Silica's is 9.9 eV against a measured 8.9 (Afanas'ev and Stesmans, 2000), and MgO's barriers on GaN are 2.3 eV for holes and 0.1 for electrons, against a measured 1.2 and 2.8 (Supardan and colleagues, 2019)."], "against_photoemission": "This very pair wasn't compared. In the check's ZrO₂ on GaN, the insulator's conduction edge over the channel's valence edge is 0.32 eV below one group's measured value, and the barrier for holes is 0.75 eV above one group's measured value. Nitrogen moves the valence edge, and this design may miss by another amount.", "quench_ps": 14.1, "partly_crystallised": false, "strongest_bragg_peak_of_the_cations": 0.474, "barriers_ev": {"electrons": 0.869, "holes": 0.993}, "r2scan_gap_at_one_k_point_ev": 2.32, "largest_force_left_ev_angstrom": 0.151, "structure_from_learned_potential": {"lattice_angstrom": [[9.567, 5.524, 0.0], [-9.567, 5.524, 0.0], [0.0, 0.0, 44.512]], "sites_fractional": [["Ga", 0.0044, 0.5062, 0.63], ["Ga", 0.174, 0.8394, 0.6315], ["Ga", 0.0061, 0.0057, 0.6302], ["Ga", 0.1686, 0.3387, 0.6298], ["Ga", 0.3415, 0.6745, 0.6311], ["Ga", 0.336, 0.1714, 0.6315], ["Ga", 0.5072, 0.5083, 0.6286], ["Ga", 0.6726, 0.8418, 0.6312], ["Ga", 0.5027, 0.0065, 0.6325], ["Ga", 0.6723, 0.34, 0.6294], ["Ga", 0.84, 0.6737, 0.6299], ["Ga", 0.8365, 0.1731, 0.6287], ["N", 0.1735, 0.6731, 0.6163], ["N", 0.3371, 0.0056, 0.6162], ["N", 0.1701, 0.172, 0.6157], ["N", 0.3383, 0.5067, 0.6159], ["N", 0.5066, 0.8414, 0.6167], ["N", 0.504, 0.3387, 0.6161], ["N", 0.6736, 0.6756, 0.6161], ["N", 0.8382, 0.0053, 0.6159], ["N", 0.6683, 0.1705, 0.6155], ["N", 0.8383, 0.5073, 0.6154], ["N", 0.0069, 0.8386, 0.6163], ["N", 0.0032, 0.3392, 0.6157], ["Ga", 0.1679, 0.668, 0.5724], ["Ga", 0.3339, 0.0006, 0.5726], ["Ga", 0.1672, 0.1671, 0.5721], ["Ga", 0.3337, 0.5011, 0.5721], ["Ga", 0.5009, 0.8347, 0.5727], ["Ga", 0.5001, 0.3333, 0.5721], ["Ga", 0.6679, 0.6683, 0.572], ["Ga", 0.8338, 0.0003, 0.5721], ["Ga", 0.666, 0.1664, 0.572], ["Ga", 0.8341, 0.5009, 0.5718], ["Ga", 0.0015, 0.8341, 0.5723], ["Ga", 0.0005, 0.3342, 0.5718], ["N", 0.0, 0.5, 0.5576], ["N", 0.1667, 0.8333, 0.5576], ["N", 0.0, 0.0, 0.5576], ["N", 0.1667, 0.3333, 0.5576], ["N", 0.3333, 0.6667, 0.5576], ["N", 0.3333, 0.1667, 0.5576], ["N", 0.5, 0.5, 0.5576], ["N", 0.6667, 0.8333, 0.5576], ["N", 0.5, 0.0, 0.5576], ["N", 0.6667, 0.3333, 0.5576], ["N", 0.8333, 0.6667, 0.5576], ["N", 0.8333, 0.1667, 0.5576], ["Ga", 0.0, 0.5, 0.5136], ["Ga", 0.1667, 0.8333, 0.5136], ["Ga", 0.0, 0.0, 0.5136], ["Ga", 0.1667, 0.3333, 0.5136], ["Ga", 0.3333, 0.6667, 0.5136], ["Ga", 0.3333, 0.1667, 0.5136], ["Ga", 0.5, 0.5, 0.5136], ["Ga", 0.6667, 0.8333, 0.5136], ["Ga", 0.5, 0.0, 0.5136], ["Ga", 0.6667, 0.3333, 0.5136], ["Ga", 0.8333, 0.6667, 0.5136], ["Ga", 0.8333, 0.1667, 0.5136], ["N", 0.1667, 0.6667, 0.4993], ["N", 0.3333, 1.0, 0.4993], ["N", 0.1667, 0.1667, 0.4993], ["N", 0.3333, 0.5, 0.4993], ["N", 0.5, 0.8333, 0.4993], ["N", 0.5, 0.3333, 0.4993], ["N", 0.6667, 0.6667, 0.4993], ["N", 0.8333, 1.0, 0.4993], ["N", 0.6667, 0.1667, 0.4993], ["N", 0.8333, 0.5, 0.4993], ["N", 0.0, 0.8333, 0.4993], ["N", 1.0, 0.3333, 0.4993], ["Ga", 0.1667, 0.6667, 0.4553], ["Ga", 0.3333, 1.0, 0.4553], ["Ga", 0.1667, 0.1667, 0.4553], ["Ga", 0.3333, 0.5, 0.4553], ["Ga", 0.5, 0.8333, 0.4553], ["Ga", 0.5, 0.3333, 0.4553], ["Ga", 0.6667, 0.6667, 0.4553], ["Ga", 0.8333, 1.0, 0.4553], ["Ga", 0.6667, 0.1667, 0.4553], ["Ga", 0.8333, 0.5, 0.4553], ["Ga", 0.0, 0.8333, 0.4553], ["Ga", 1.0, 0.3333, 0.4553], ["N", 0.0, 0.5, 0.4409], ["N", 0.1667, 0.8333, 0.4409], ["N", 0.0, 0.0, 0.4409], ["N", 0.1667, 0.3333, 0.4409], ["N", 0.3333, 0.6667, 0.4409], ["N", 0.3333, 0.1667, 0.4409], ["N", 0.5, 0.5, 0.4409], ["N", 0.6667, 0.8333, 0.4409], ["N", 0.5, 0.0, 0.4409], ["N", 0.6667, 0.3333, 0.4409], ["N", 0.8333, 0.6667, 0.4409], ["N", 0.8333, 0.1667, 0.4409], ["Ga", 0.0, 0.5, 0.3969], ["Ga", 0.1667, 0.8333, 0.3969], ["Ga", 0.0, 0.0, 0.3969], ["Ga", 0.1667, 0.3333, 0.3969], ["Ga", 0.3333, 0.6667, 0.3969], ["Ga", 0.3333, 0.1667, 0.3969], ["Ga", 0.5, 0.5, 0.3969], ["Ga", 0.6667, 0.8333, 0.3969], ["Ga", 0.5, 0.0, 0.3969], ["Ga", 0.6667, 0.3333, 0.3969], ["Ga", 0.8333, 0.6667, 0.3969], ["Ga", 0.8333, 0.1667, 0.3969], ["N", 0.1667, 0.6667, 0.3826], ["N", 0.3333, 1.0, 0.3826], ["N", 0.1667, 0.1667, 0.3826], ["N", 0.3333, 0.5, 0.3826], ["N", 0.5, 0.8333, 0.3826], ["N", 0.5, 0.3333, 0.3826], ["N", 0.6667, 0.6667, 0.3826], ["N", 0.8333, 1.0, 0.3826], ["N", 0.6667, 0.1667, 0.3826], ["N", 0.8333, 0.5, 0.3826], ["N", 0.0, 0.8333, 0.3826], ["N", 1.0, 0.3333, 0.3826], ["H", 0.3333, 1.0, 0.3597], ["H", 0.1667, 0.1667, 0.3597], ["H", 0.3333, 0.5, 0.3597], ["H", 0.5, 0.8333, 0.3597], ["H", 0.6667, 0.6667, 0.3597], ["H", 0.6667, 0.1667, 0.3597], ["H", 0.8333, 0.5, 0.3597], ["H", 0.0, 0.8333, 0.3597], ["H", 1.0, 0.3333, 0.3597], ["Ga", 0.9977, 0.4963, 0.0023], ["Ga", 0.163, 0.8291, 0.9999], ["Ga", 0.9996, 0.999, 0.9997], ["Ga", 0.167, 0.3295, 0.0002], ["Ga", 0.3306, 0.6647, 0.0007], ["Ga", 0.3347, 0.1627, 0.0006], ["Ga", 0.4994, 0.4939, 0.9963], ["Ga", 0.667, 0.8341, 0.0008], ["Ga", 0.5004, 0.9968, 0.0013], ["Ga", 0.6674, 0.3293, 0.9989], ["Ga", 0.8328, 0.666, 0.9994], ["Ga", 0.8336, 0.1639, 0.0017], ["N", 0.164, 0.6638, 0.015], ["N", 0.3311, 0.9944, 0.0141], ["N", 0.1685, 0.1633, 0.0147], ["N", 0.3361, 0.4993, 0.013], ["N", 0.4983, 0.8297, 0.0149], ["N", 0.502, 0.3316, 0.0136], ["N", 0.6629, 0.6632, 0.0128], ["N", 0.8332, 0.9983, 0.0154], ["N", 0.6662, 0.1642, 0.0148], ["N", 0.8303, 0.4973, 0.014], ["N", 0.9984, 0.8307, 0.0144], ["N", 0.0012, 0.3309, 0.0149], ["Ga", 0.1666, 0.6668, 0.0586], ["Ga", 0.3327, 0.9992, 0.0583], ["Ga", 0.1667, 0.1659, 0.0583], ["Ga", 0.3346, 0.5, 0.0576], ["Ga", 0.5, 0.8329, 0.0586], ["Ga", 0.5006, 0.3338, 0.0577], ["Ga", 0.6657, 0.6656, 0.0574], ["Ga", 0.8336, 0.9996, 0.0587], ["Ga", 0.6667, 0.1668, 0.0586], ["Ga", 0.8323, 0.4997, 0.0582], ["Ga", 0.9997, 0.833, 0.0581], ["Ga", 0.0006, 0.3329, 0.0587], ["N", 0.0, 0.5, 0.0727], ["N", 0.1667, 0.8333, 0.0727], ["N", 0.0, 0.0, 0.0727], ["N", 0.1667, 0.3333, 0.0727], ["N", 0.3333, 0.6667, 0.0727], ["N", 0.3333, 0.1667, 0.0727], ["N", 0.5, 0.5, 0.0727], ["N", 0.6667, 0.8333, 0.0727], ["N", 0.5, 0.0, 0.0727], ["N", 0.6667, 0.3333, 0.0727], ["N", 0.8333, 0.6667, 0.0727], ["N", 0.8333, 0.1667, 0.0727], ["Ga", 0.0, 0.5, 0.1167], ["Ga", 0.1667, 0.8333, 0.1167], ["Ga", 0.0, 0.0, 0.1167], ["Ga", 0.1667, 0.3333, 0.1167], ["Ga", 0.3333, 0.6667, 0.1167], ["Ga", 0.3333, 0.1667, 0.1167], ["Ga", 0.5, 0.5, 0.1167], ["Ga", 0.6667, 0.8333, 0.1167], ["Ga", 0.5, 0.0, 0.1167], ["Ga", 0.6667, 0.3333, 0.1167], ["Ga", 0.8333, 0.6667, 0.1167], ["Ga", 0.8333, 0.1667, 0.1167], ["N", 0.1667, 0.6667, 0.1311], ["N", 0.3333, 1.0, 0.1311], ["N", 0.1667, 0.1667, 0.1311], ["N", 0.3333, 0.5, 0.1311], ["N", 0.5, 0.8333, 0.1311], ["N", 0.5, 0.3333, 0.1311], ["N", 0.6667, 0.6667, 0.1311], ["N", 0.8333, 1.0, 0.1311], ["N", 0.6667, 0.1667, 0.1311], ["N", 0.8333, 0.5, 0.1311], ["N", 0.0, 0.8333, 0.1311], ["N", 1.0, 0.3333, 0.1311], ["Ga", 0.1667, 0.6667, 0.175], ["Ga", 0.3333, 1.0, 0.175], ["Ga", 0.1667, 0.1667, 0.175], ["Ga", 0.3333, 0.5, 0.175], ["Ga", 0.5, 0.8333, 0.175], ["Ga", 0.5, 0.3333, 0.175], ["Ga", 0.6667, 0.6667, 0.175], ["Ga", 0.8333, 1.0, 0.175], ["Ga", 0.6667, 0.1667, 0.175], ["Ga", 0.8333, 0.5, 0.175], ["Ga", 0.0, 0.8333, 0.175], ["Ga", 1.0, 0.3333, 0.175], ["N", 0.0, 0.5, 0.1894], ["N", 0.1667, 0.8333, 0.1894], ["N", 0.0, 0.0, 0.1894], ["N", 0.1667, 0.3333, 0.1894], ["N", 0.3333, 0.6667, 0.1894], ["N", 0.3333, 0.1667, 0.1894], ["N", 0.5, 0.5, 0.1894], ["N", 0.6667, 0.8333, 0.1894], ["N", 0.5, 0.0, 0.1894], ["N", 0.6667, 0.3333, 0.1894], ["N", 0.8333, 0.6667, 0.1894], ["N", 0.8333, 0.1667, 0.1894], ["Ga", 0.0, 0.5, 0.2334], ["Ga", 0.1667, 0.8333, 0.2334], ["Ga", 0.0, 0.0, 0.2334], ["Ga", 0.1667, 0.3333, 0.2334], ["Ga", 0.3333, 0.6667, 0.2334], ["Ga", 0.3333, 0.1667, 0.2334], ["Ga", 0.5, 0.5, 0.2334], ["Ga", 0.6667, 0.8333, 0.2334], ["Ga", 0.5, 0.0, 0.2334], ["Ga", 0.6667, 0.3333, 0.2334], ["Ga", 0.8333, 0.6667, 0.2334], ["Ga", 0.8333, 0.1667, 0.2334], ["N", 0.1667, 0.6667, 0.2478], ["N", 0.3333, 1.0, 0.2478], ["N", 0.1667, 0.1667, 0.2478], ["N", 0.3333, 0.5, 0.2478], ["N", 0.5, 0.8333, 0.2478], ["N", 0.5, 0.3333, 0.2478], ["N", 0.6667, 0.6667, 0.2478], ["N", 0.8333, 1.0, 0.2478], ["N", 0.6667, 0.1667, 0.2478], ["N", 0.8333, 0.5, 0.2478], ["N", 0.0, 0.8333, 0.2478], ["N", 1.0, 0.3333, 0.2478], ["H", 0.3333, 1.0, 0.2707], ["H", 0.1667, 0.1667, 0.2707], ["H", 0.3333, 0.5, 0.2707], ["H", 0.5, 0.8333, 0.2707], ["H", 0.6667, 0.6667, 0.2707], ["H", 0.6667, 0.1667, 0.2707], ["H", 0.8333, 0.5, 0.2707], ["H", 0.0, 0.8333, 0.2707], ["H", 1.0, 0.3333, 0.2707], ["Zr", 0.3184, 0.8079, 0.7688], ["O", 0.9685, 0.3427, 0.7849], ["O", 0.657, 0.9429, 0.9032], ["O", 0.83, 0.1644, 0.6707], ["Zr", 0.4435, 0.5587, 0.7591], ["Zr", 0.11, 0.8899, 0.8236], ["O", 0.7614, 0.5178, 0.8971], ["O", 0.9925, 0.4888, 0.9601], ["Zr", 0.6181, 0.8822, 0.808], ["O", 0.1833, 0.3504, 0.671], ["O", 0.0918, 0.0521, 0.8404], ["O", 0.18, 0.8451, 0.6743], ["O", 0.3282, 0.3741, 0.7348], ["O", 0.1533, 0.9797, 0.7266], ["Mg", 0.2958, 0.2843, 0.8039], ["O", 0.8429, 0.2075, 0.8399], ["O", 0.8094, 0.3442, 0.7303], ["O", 0.7944, 0.969, 0.8475], ["N", 0.3328, 0.1794, 0.674], ["Zr", 0.8539, 0.32, 0.9317], ["O", 0.1858, 0.3227, 0.9598], ["O", 0.6643, 0.7306, 0.818], ["O", 0.1158, 0.3167, 0.8375], ["O", 0.4588, 0.2723, 0.9021], ["O", 0.7981, 0.0244, 0.7883], ["O", 0.3207, 0.6367, 0.8454], ["O", 0.447, 0.7237, 0.7819], ["Mg", 0.8436, 0.5124, 0.6931], ["N", 0.5005, 0.0183, 0.6752], ["Mg", 0.5129, 0.8467, 0.6981], ["Zr", 0.7668, 0.7862, 0.864], ["O", 0.0657, 0.735, 0.9033], ["O", 0.3518, 0.6933, 0.6727], ["N", 0.8413, 0.8279, 0.9077], ["Zr", 0.58, 0.3757, 0.8655], ["O", 0.5943, 0.5276, 0.7765], ["O", 0.9906, 0.9912, 0.6716], ["Zr", 0.681, 0.6112, 0.9267], ["O", 0.8964, 0.1817, 0.9021], ["O", 0.5218, 0.6696, 0.9181], ["O", 0.1802, 0.0791, 0.9089], ["O", 0.8207, 0.6629, 0.958], ["O", 0.5152, 0.1867, 0.7239], ["Zr", 0.1795, 0.6478, 0.6973], ["Zr", 0.395, 0.5718, 0.8822], ["Mg", 0.0112, 0.8354, 0.6944], ["O", 0.5057, 0.4674, 0.954], ["N", 0.1652, 0.5248, 0.7335], ["Mg", 0.1333, 0.3265, 0.7524], ["O", 0.0065, 0.6551, 0.7215], ["O", 0.8563, 0.8533, 0.7225], ["O", 0.1035, 0.1504, 0.7845], ["N", 0.9849, 0.9931, 0.9579], ["O", 0.8407, 0.6777, 0.6723], ["O", 0.4311, 0.9721, 0.9032], ["Zr", 0.3388, 0.8463, 0.8656], ["O", 0.8283, 0.5085, 0.7805], ["Zr", 0.0173, 0.9864, 0.7527], ["Zr", 0.6782, 0.6679, 0.6995], ["Zr", 0.3398, 0.0298, 0.6991], ["O", 0.9556, 0.8321, 0.7868], ["Zr", 0.2967, 0.2887, 0.9316], ["O", 0.6829, 0.5122, 0.7211], ["O", 0.5346, 0.9251, 0.8467], ["O", 0.312, 0.7035, 0.9013], ["O", 0.1416, 0.6427, 0.7876], ["O", 0.9822, 0.141, 0.7328], ["O", 0.9925, 0.4818, 0.8414], ["O", 0.7043, 0.3482, 0.6701], ["O", 0.317, 0.0116, 0.8471], ["Zr", 0.8026, 0.3435, 0.815], ["Zr", 0.9904, 0.5106, 0.7521], ["O", 0.6966, 0.0357, 0.7218], ["Zr", 0.6172, 0.3506, 0.7549], ["Mg", 0.792, 0.1631, 0.7579], ["Zr", 0.6998, 0.0946, 0.8719], ["O", 0.664, 0.8632, 0.9593], ["O", 0.1399, 0.8082, 0.9578], ["Zr", 0.4653, 0.1168, 0.807], ["O", 0.3395, 0.8415, 0.7248], ["N", 0.9053, 0.7444, 0.8439], ["Zr", 0.1664, 0.5082, 0.8164], ["O", 0.6115, 0.215, 0.8448], ["O", 0.317, 0.6895, 0.9592], ["Zr", 0.0437, 0.8942, 0.9284], ["O", 0.5033, 0.996, 0.9593], ["O", 0.0106, 0.4701, 0.9029], ["N", 0.2611, 0.3821, 0.8948], ["O", 0.4053, 0.2991, 0.8412], ["Zr", 0.8592, 0.0288, 0.6964], ["O", 0.678, 0.3027, 0.9569], ["O", 0.2556, 0.9397, 0.7894], ["Zr", 0.7832, 0.6461, 0.8021], ["Zr", 0.1388, 0.6438, 0.9332], ["Zr", 0.8335, 0.0012, 0.9329], ["Zr", 0.9666, 0.1274, 0.8207], ["Zr", 0.9468, 0.6022, 0.8688], ["O", 0.0129, 0.5257, 0.671], ["Zr", 0.4884, 0.8327, 0.9318], ["O", 0.1457, 0.7503, 0.8473], ["O", 0.274, 0.4417, 0.7887], ["O", 0.3618, 0.1646, 0.9588], ["Zr", 0.6711, 0.1836, 0.6957], ["O", 0.6803, 0.8459, 0.6743], ["O", 0.8432, 0.1707, 0.9596], ["Mg", 0.0612, 0.338, 0.8802], ["O", 0.5856, 0.5784, 0.8716], ["O", 0.5159, 0.5198, 0.6713], ["N", 0.6606, 0.2266, 0.7838], ["O", 0.4304, 0.2438, 0.7816], ["Mg", 0.2617, 0.149, 0.8685], ["O", 0.4944, 0.9599, 0.7896], ["O", 0.6846, 0.2269, 0.9028], ["Zr", 0.5048, 0.1506, 0.9317], ["O", 0.5331, 0.6888, 0.7241], ["O", 0.7477, 0.4834, 0.8354], ["Zr", 0.3404, 0.3542, 0.6901]]}, "structure_after_r2scan": {"lattice_angstrom": [[9.567, 5.524, 0.0], [-9.567, 5.524, 0.0], [0.0, 0.0, 44.512]], "sites_fractional": [["Ga", 0.0012, 0.5018, 0.6298], ["Ga", 0.1702, 0.834, 0.6313], ["Ga", 0.0024, 0.0008, 0.6302], ["Ga", 0.1666, 0.3345, 0.6295], ["Ga", 0.3372, 0.669, 0.6312], ["Ga", 0.3324, 0.1664, 0.6314], ["Ga", 0.5036, 0.5034, 0.6285], ["Ga", 0.6687, 0.8361, 0.6313], ["Ga", 0.4991, 0.0012, 0.6326], ["Ga", 0.6691, 0.3347, 0.6294], ["Ga", 0.8361, 0.6682, 0.6301], ["Ga", 0.8335, 0.1681, 0.6291], ["N", 0.1703, 0.6685, 0.6162], ["N", 0.3339, 0.0009, 0.6163], ["N", 0.1666, 0.1674, 0.6156], ["N", 0.3357, 0.5027, 0.6157], ["N", 0.5032, 0.8362, 0.6169], ["N", 0.5012, 0.3343, 0.6161], ["N", 0.6704, 0.671, 0.6162], ["N", 0.8344, 0.0005, 0.616], ["N", 0.6658, 0.1659, 0.6157], ["N", 0.8351, 0.5026, 0.6154], ["N", 0.0033, 0.8338, 0.6164], ["N", 0.0003, 0.3347, 0.6159], ["Ga", 0.1676, 0.6675, 0.5724], ["Ga", 0.3336, 0.0001, 0.5726], ["Ga", 0.1669, 0.1666, 0.5721], ["Ga", 0.3335, 0.5008, 0.572], ["Ga", 0.5005, 0.8342, 0.5728], ["Ga", 0.4998, 0.3328, 0.5722], ["Ga", 0.6676, 0.6679, 0.5721], ["Ga", 0.8333, 0.9997, 0.5722], ["Ga", 0.6658, 0.1658, 0.5721], ["Ga", 0.8336, 0.5005, 0.5719], ["Ga", 0.001, 0.8335, 0.5724], ["Ga", 0.0001, 0.3336, 0.572], ["N", 0.0, 0.5, 0.5576], ["N", 0.1667, 0.8333, 0.5576], ["N", 0.0, 0.0, 0.5576], ["N", 0.1667, 0.3333, 0.5576], ["N", 0.3333, 0.6667, 0.5576], ["N", 0.3333, 0.1667, 0.5576], ["N", 0.5, 0.5, 0.5576], ["N", 0.6667, 0.8333, 0.5576], ["N", 0.5, 0.0, 0.5576], ["N", 0.6667, 0.3333, 0.5576], ["N", 0.8333, 0.6667, 0.5576], ["N", 0.8333, 0.1667, 0.5576], ["Ga", 0.0, 0.5, 0.5136], ["Ga", 0.1667, 0.8333, 0.5136], ["Ga", 0.0, 0.0, 0.5136], ["Ga", 0.1667, 0.3333, 0.5136], ["Ga", 0.3333, 0.6667, 0.5136], ["Ga", 0.3333, 0.1667, 0.5136], ["Ga", 0.5, 0.5, 0.5136], ["Ga", 0.6667, 0.8333, 0.5136], ["Ga", 0.5, 0.0, 0.5136], ["Ga", 0.6667, 0.3333, 0.5136], ["Ga", 0.8333, 0.6667, 0.5136], ["Ga", 0.8333, 0.1667, 0.5136], ["N", 0.1667, 0.6667, 0.4993], ["N", 0.3333, 1.0, 0.4993], ["N", 0.1667, 0.1667, 0.4993], ["N", 0.3333, 0.5, 0.4993], ["N", 0.5, 0.8333, 0.4993], ["N", 0.5, 0.3333, 0.4993], ["N", 0.6667, 0.6667, 0.4993], ["N", 0.8333, 1.0, 0.4993], ["N", 0.6667, 0.1667, 0.4993], ["N", 0.8333, 0.5, 0.4993], ["N", 0.0, 0.8333, 0.4993], ["N", 1.0, 0.3333, 0.4993], ["Ga", 0.1667, 0.6667, 0.4553], ["Ga", 0.3333, 1.0, 0.4553], ["Ga", 0.1667, 0.1667, 0.4553], ["Ga", 0.3333, 0.5, 0.4553], ["Ga", 0.5, 0.8333, 0.4553], ["Ga", 0.5, 0.3333, 0.4553], ["Ga", 0.6667, 0.6667, 0.4553], ["Ga", 0.8333, 1.0, 0.4553], ["Ga", 0.6667, 0.1667, 0.4553], ["Ga", 0.8333, 0.5, 0.4553], ["Ga", 0.0, 0.8333, 0.4553], ["Ga", 1.0, 0.3333, 0.4553], ["N", 0.0, 0.5, 0.4409], ["N", 0.1667, 0.8333, 0.4409], ["N", 0.0, 0.0, 0.4409], ["N", 0.1667, 0.3333, 0.4409], ["N", 0.3333, 0.6667, 0.4409], ["N", 0.3333, 0.1667, 0.4409], ["N", 0.5, 0.5, 0.4409], ["N", 0.6667, 0.8333, 0.4409], ["N", 0.5, 0.0, 0.4409], ["N", 0.6667, 0.3333, 0.4409], ["N", 0.8333, 0.6667, 0.4409], ["N", 0.8333, 0.1667, 0.4409], ["Ga", 0.0, 0.5, 0.3969], ["Ga", 0.1667, 0.8333, 0.3969], ["Ga", 0.0, 0.0, 0.3969], ["Ga", 0.1667, 0.3333, 0.3969], ["Ga", 0.3333, 0.6667, 0.3969], ["Ga", 0.3333, 0.1667, 0.3969], ["Ga", 0.5, 0.5, 0.3969], ["Ga", 0.6667, 0.8333, 0.3969], ["Ga", 0.5, 0.0, 0.3969], ["Ga", 0.6667, 0.3333, 0.3969], ["Ga", 0.8333, 0.6667, 0.3969], ["Ga", 0.8333, 0.1667, 0.3969], ["N", 0.1667, 0.6667, 0.3826], ["N", 0.3333, 1.0, 0.3826], ["N", 0.1667, 0.1667, 0.3826], ["N", 0.3333, 0.5, 0.3826], ["N", 0.5, 0.8333, 0.3826], ["N", 0.5, 0.3333, 0.3826], ["N", 0.6667, 0.6667, 0.3826], ["N", 0.8333, 1.0, 0.3826], ["N", 0.6667, 0.1667, 0.3826], ["N", 0.8333, 0.5, 0.3826], ["N", 0.0, 0.8333, 0.3826], ["N", 1.0, 0.3333, 0.3826], ["H", 0.3333, 1.0, 0.3597], ["H", 0.1667, 0.1667, 0.3597], ["H", 0.3333, 0.5, 0.3597], ["H", 0.5, 0.8333, 0.3597], ["H", 0.6667, 0.6667, 0.3597], ["H", 0.6667, 0.1667, 0.3597], ["H", 0.8333, 0.5, 0.3597], ["H", 0.0, 0.8333, 0.3597], ["H", 1.0, 0.3333, 0.3597], ["Ga", 0.9943, 0.4956, 0.0021], ["Ga", 0.162, 0.8289, 0.9997], ["Ga", 0.0011, 0.0044, 0.9975], ["Ga", 0.1676, 0.3328, 0.0004], ["Ga", 0.3286, 0.6647, 0.0012], ["Ga", 0.3325, 0.1643, 0.0006], ["Ga", 0.502, 0.4978, 0.9988], ["Ga", 0.6655, 0.8349, 0.001], ["Ga", 0.4988, 0.9973, 0.0012], ["Ga", 0.663, 0.3294, 0.9986], ["Ga", 0.8325, 0.6688, 0.9987], ["Ga", 0.8321, 0.1658, 0.0011], ["N", 0.1611, 0.6632, 0.0151], ["N", 0.3298, 0.9954, 0.014], ["N", 0.1671, 0.1653, 0.0146], ["N", 0.3364, 0.5013, 0.0139], ["N", 0.497, 0.8307, 0.015], ["N", 0.4995, 0.3304, 0.0143], ["N", 0.6664, 0.6681, 0.0139], ["N", 0.8341, 0.0004, 0.0144], ["N", 0.6652, 0.1653, 0.0147], ["N", 0.8274, 0.4985, 0.0135], ["N", 0.9988, 0.8355, 0.0135], ["N", 0.9996, 0.3317, 0.0149], ["Ga", 0.1661, 0.6668, 0.0587], ["Ga", 0.3325, 0.9993, 0.0581], ["Ga", 0.1663, 0.1658, 0.0581], ["Ga", 0.3343, 0.5002, 0.0579], ["Ga", 0.4999, 0.8331, 0.0587], ["Ga", 0.5003, 0.3331, 0.058], ["Ga", 0.6668, 0.6668, 0.0578], ["Ga", 0.8342, 0.0001, 0.0582], ["Ga", 0.6667, 0.167, 0.0584], ["Ga", 0.8317, 0.4999, 0.0579], ["Ga", 0.9997, 0.8341, 0.0576], ["Ga", 0.0003, 0.333, 0.0586], ["N", 0.0, 0.5, 0.0727], ["N", 0.1667, 0.8333, 0.0727], ["N", 0.0, 0.0, 0.0727], ["N", 0.1667, 0.3333, 0.0727], ["N", 0.3333, 0.6667, 0.0727], ["N", 0.3333, 0.1667, 0.0727], ["N", 0.5, 0.5, 0.0727], ["N", 0.6667, 0.8333, 0.0727], ["N", 0.5, 0.0, 0.0727], ["N", 0.6667, 0.3333, 0.0727], ["N", 0.8333, 0.6667, 0.0727], ["N", 0.8333, 0.1667, 0.0727], ["Ga", 0.0, 0.5, 0.1167], ["Ga", 0.1667, 0.8333, 0.1167], ["Ga", 0.0, 0.0, 0.1167], ["Ga", 0.1667, 0.3333, 0.1167], ["Ga", 0.3333, 0.6667, 0.1167], ["Ga", 0.3333, 0.1667, 0.1167], ["Ga", 0.5, 0.5, 0.1167], ["Ga", 0.6667, 0.8333, 0.1167], ["Ga", 0.5, 0.0, 0.1167], ["Ga", 0.6667, 0.3333, 0.1167], ["Ga", 0.8333, 0.6667, 0.1167], ["Ga", 0.8333, 0.1667, 0.1167], ["N", 0.1667, 0.6667, 0.1311], ["N", 0.3333, 1.0, 0.1311], ["N", 0.1667, 0.1667, 0.1311], ["N", 0.3333, 0.5, 0.1311], ["N", 0.5, 0.8333, 0.1311], ["N", 0.5, 0.3333, 0.1311], ["N", 0.6667, 0.6667, 0.1311], ["N", 0.8333, 1.0, 0.1311], ["N", 0.6667, 0.1667, 0.1311], ["N", 0.8333, 0.5, 0.1311], ["N", 0.0, 0.8333, 0.1311], ["N", 1.0, 0.3333, 0.1311], ["Ga", 0.1667, 0.6667, 0.175], ["Ga", 0.3333, 1.0, 0.175], ["Ga", 0.1667, 0.1667, 0.175], ["Ga", 0.3333, 0.5, 0.175], ["Ga", 0.5, 0.8333, 0.175], ["Ga", 0.5, 0.3333, 0.175], ["Ga", 0.6667, 0.6667, 0.175], ["Ga", 0.8333, 1.0, 0.175], ["Ga", 0.6667, 0.1667, 0.175], ["Ga", 0.8333, 0.5, 0.175], ["Ga", 0.0, 0.8333, 0.175], ["Ga", 1.0, 0.3333, 0.175], ["N", 0.0, 0.5, 0.1894], ["N", 0.1667, 0.8333, 0.1894], ["N", 0.0, 0.0, 0.1894], ["N", 0.1667, 0.3333, 0.1894], ["N", 0.3333, 0.6667, 0.1894], ["N", 0.3333, 0.1667, 0.1894], ["N", 0.5, 0.5, 0.1894], ["N", 0.6667, 0.8333, 0.1894], ["N", 0.5, 0.0, 0.1894], ["N", 0.6667, 0.3333, 0.1894], ["N", 0.8333, 0.6667, 0.1894], ["N", 0.8333, 0.1667, 0.1894], ["Ga", 0.0, 0.5, 0.2334], ["Ga", 0.1667, 0.8333, 0.2334], ["Ga", 0.0, 0.0, 0.2334], ["Ga", 0.1667, 0.3333, 0.2334], ["Ga", 0.3333, 0.6667, 0.2334], ["Ga", 0.3333, 0.1667, 0.2334], ["Ga", 0.5, 0.5, 0.2334], ["Ga", 0.6667, 0.8333, 0.2334], ["Ga", 0.5, 0.0, 0.2334], ["Ga", 0.6667, 0.3333, 0.2334], ["Ga", 0.8333, 0.6667, 0.2334], ["Ga", 0.8333, 0.1667, 0.2334], ["N", 0.1667, 0.6667, 0.2478], ["N", 0.3333, 1.0, 0.2478], ["N", 0.1667, 0.1667, 0.2478], ["N", 0.3333, 0.5, 0.2478], ["N", 0.5, 0.8333, 0.2478], ["N", 0.5, 0.3333, 0.2478], ["N", 0.6667, 0.6667, 0.2478], ["N", 0.8333, 1.0, 0.2478], ["N", 0.6667, 0.1667, 0.2478], ["N", 0.8333, 0.5, 0.2478], ["N", 0.0, 0.8333, 0.2478], ["N", 1.0, 0.3333, 0.2478], ["H", 0.3333, 1.0, 0.2707], ["H", 0.1667, 0.1667, 0.2707], ["H", 0.3333, 0.5, 0.2707], ["H", 0.5, 0.8333, 0.2707], ["H", 0.6667, 0.6667, 0.2707], ["H", 0.6667, 0.1667, 0.2707], ["H", 0.8333, 0.5, 0.2707], ["H", 0.0, 0.8333, 0.2707], ["H", 1.0, 0.3333, 0.2707], ["Zr", 0.306, 0.7964, 0.7695], ["O", 0.9502, 0.3245, 0.785], ["O", 0.6469, 0.9361, 0.9042], ["O", 0.8219, 0.1522, 0.671], ["Zr", 0.4317, 0.5437, 0.7596], ["Zr", 0.0962, 0.8742, 0.8244], ["O", 0.7532, 0.5019, 0.8994], ["O", 0.9797, 0.4809, 0.9601], ["Zr", 0.6014, 0.8647, 0.8089], ["O", 0.1835, 0.345, 0.6706], ["O", 0.0851, 0.0413, 0.8391], ["O", 0.1719, 0.8359, 0.6738], ["O", 0.3212, 0.3616, 0.7351], ["O", 0.1443, 0.9635, 0.7264], ["Mg", 0.2772, 0.2665, 0.8053], ["O", 0.827, 0.1898, 0.8395], ["O", 0.7946, 0.3301, 0.7307], ["O", 0.7813, 0.9533, 0.8479], ["N", 0.3265, 0.1698, 0.6738], ["Zr", 0.8369, 0.316, 0.9311], ["O", 0.1847, 0.3312, 0.9602], ["O", 0.6462, 0.711, 0.8198], ["O", 0.0998, 0.2986, 0.8368], ["O", 0.4254, 0.2412, 0.9013], ["O", 0.7794, 0.0059, 0.7886], ["O", 0.3032, 0.6072, 0.8477], ["O", 0.4332, 0.7092, 0.7822], ["Mg", 0.8344, 0.4999, 0.6935], ["N", 0.4926, 0.006, 0.6753], ["Mg", 0.5021, 0.8333, 0.6982], ["Zr", 0.7506, 0.7704, 0.8645], ["O", 0.0574, 0.723, 0.9036], ["O", 0.3414, 0.6814, 0.6727], ["N", 0.8251, 0.8209, 0.9087], ["Zr", 0.5671, 0.3553, 0.8678], ["O", 0.5834, 0.5148, 0.7769], ["O", 0.9813, 0.9804, 0.6713], ["Zr", 0.6728, 0.6054, 0.9277], ["O", 0.8792, 0.1744, 0.9015], ["O", 0.5097, 0.6578, 0.9195], ["O", 0.1483, 0.0337, 0.905], ["O", 0.8388, 0.6873, 0.9571], ["O", 0.5039, 0.1731, 0.7238], ["Zr", 0.1692, 0.6318, 0.698], ["Zr", 0.3747, 0.5437, 0.8852], ["Mg", 0.0032, 0.8246, 0.694], ["O", 0.5448, 0.4918, 0.9593], ["N", 0.147, 0.5007, 0.7327], ["Mg", 0.1224, 0.3072, 0.7522], ["O", 0.9971, 0.6385, 0.722], ["O", 0.8476, 0.8387, 0.7224], ["O", 0.0874, 0.1355, 0.7842], ["N", 0.0071, 0.0237, 0.9543], ["O", 0.8327, 0.6663, 0.6724], ["O", 0.416, 0.9567, 0.904], ["Zr", 0.3235, 0.8299, 0.8668], ["O", 0.8172, 0.4944, 0.7818], ["Zr", 0.0087, 0.9689, 0.7529], ["Zr", 0.6703, 0.6569, 0.7], ["Zr", 0.3309, 0.0183, 0.6987], ["O", 0.9397, 0.8155, 0.7878], ["Zr", 0.2163, 0.2167, 0.9318], ["O", 0.6693, 0.497, 0.7209], ["O", 0.5186, 0.9035, 0.8483], ["O", 0.3005, 0.6874, 0.9024], ["O", 0.1326, 0.6257, 0.7874], ["O", 0.9788, 0.1232, 0.7319], ["O", 0.9786, 0.4625, 0.8423], ["O", 0.6975, 0.3364, 0.6701], ["O", 0.304, 0.9927, 0.8473], ["Zr", 0.7877, 0.3284, 0.8154], ["Zr", 0.9777, 0.4923, 0.7525], ["O", 0.6893, 0.0254, 0.7222], ["Zr", 0.6013, 0.3355, 0.755], ["Mg", 0.7707, 0.1459, 0.7595], ["Zr", 0.6842, 0.0822, 0.8716], ["O", 0.6614, 0.8627, 0.9596], ["O", 0.1338, 0.7989, 0.958], ["Zr", 0.449, 0.1055, 0.8076], ["O", 0.3283, 0.8249, 0.7254], ["N", 0.8907, 0.73, 0.8452], ["Zr", 0.1548, 0.4919, 0.8168], ["O", 0.5984, 0.1975, 0.8453], ["O", 0.3099, 0.6828, 0.9601], ["Zr", 0.0156, 0.8629, 0.9295], ["O", 0.4921, 0.9895, 0.9595], ["O", 0.9983, 0.4607, 0.903], ["N", 0.2335, 0.3511, 0.8962], ["O", 0.3988, 0.2813, 0.841], ["Zr", 0.8506, 0.016, 0.6967], ["O", 0.663, 0.295, 0.9567], ["O", 0.2385, 0.9252, 0.7895], ["Zr", 0.7687, 0.629, 0.8032], ["Zr", 0.1307, 0.6331, 0.9338], ["Zr", 0.8248, 0.0009, 0.9322], ["Zr", 0.9514, 0.1098, 0.8203], ["Zr", 0.935, 0.5857, 0.8694], ["O", 0.0053, 0.5169, 0.6708], ["Zr", 0.4787, 0.8229, 0.9322], ["O", 0.1318, 0.7311, 0.8475], ["O", 0.2604, 0.4259, 0.7887], ["O", 0.3447, 0.1634, 0.9584], ["Zr", 0.6634, 0.172, 0.6958], ["O", 0.6716, 0.8337, 0.6745], ["O", 0.8336, 0.1688, 0.959], ["Mg", 0.0431, 0.3269, 0.8788], ["O", 0.5701, 0.5551, 0.875], ["O", 0.5106, 0.5106, 0.6709], ["N", 0.6437, 0.2121, 0.7842], ["O", 0.413, 0.2288, 0.7814], ["Mg", 0.254, 0.1318, 0.8685], ["O", 0.4791, 0.9459, 0.7914], ["O", 0.6641, 0.2162, 0.9023], ["Zr", 0.4872, 0.1398, 0.9317], ["O", 0.5217, 0.6731, 0.7244], ["O", 0.7345, 0.4674, 0.8371], ["Zr", 0.3373, 0.3458, 0.6904]]}, "definitions": "The barrier for holes is the channel's valence edge less the insulator's, and that for electrons is the insulator's conduction edge less the channel's. By our own rule, the glass's valence edge passes over one filled level for every 20 anions, which in oxides usually puts it 0.2 to 0.7 eV under the highest, and with nitrogen can put it further. Its conduction edge passes over up to as many empty levels that are spread over fewer than ten atoms.", "run_times": ["r²SCAN and HSE06 on the channel's crystal (4 atoms): 11 s on 16 vCPUs (Intel Xeon).", "melt, quench and vibrations of the glass with PET-MAD, 6 runs (106 atoms): 839 to 1,718 s each on 4 vCPUs (AMD EPYC, Intel Xeon).", "r²SCAN relaxation of the glass in the DFT code, 6 runs (106 atoms): 170 to 974 s each on 16 vCPUs (AMD EPYC, Intel Xeon).", "levels of the glass in the DFT code, once with HSE06 and twice with dielectric-dependent PBE0, 6 runs (106 atoms): 231 to 317 s each on 16 vCPUs (AMD EPYC).", "melt and quench of the insulator on the channel with PET-MAD, 10 runs (285 atoms): 745 to 1,762 s each on 16 vCPUs (AMD EPYC, Intel Xeon).", "r²SCAN relaxation of the stack in the DFT code, 10 runs (375 atoms): 302 to 993 s each on 16 vCPUs (AMD EPYC, Intel Xeon)."]}